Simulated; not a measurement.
{"series": "The ions of TiMeFₙ, in the gas", "what_changes": "the number of F ligands, n", "about": "These values are gathered from the members' own records, and the series may have further members that aren't given here. A pair of members is compared in the methods that have both. The methods disagree on it if two put it in opposite orders, each by more than any stated margin, and it's otherwise too close to tell if one is within that margin. Signs are counted likewise. A percentage is null where the mean size is within the margin. Agreement between methods doesn't show that they're right.", "quantities": [{"quantity": "the vertical ionisation energy, in eV", "methods_and_checks": ["Single points in PySCF, in a triple-zeta basis with diffuse functions (quadruple zeta for CCSD(T)), on ωB97X-D3(BJ) structures, with a shared spin–orbit shift and, unless the value is vertical, zero-point energy. A member may never have been made. The check that follows covers only the members that are marked as within it. On 24 measured vertical ionisation energies of transition metals' compounds (d⁰ and d¹⁰ halides and oxides, metallocenes and two carbonyls), ωB97M-V is off by a mean of 0.22 eV (2.3%), which passes the limit of 5% that was set beforehand, as do its trends."], "members": [{"member": "TiMe", "ωB97M-V": 6.29, "PBE0-D3(BJ)": 6.48, "r²SCAN-D4": 6.63, "B2GP-PLYP-D3(BJ)": 6.33, "CCSD(T)": 6.4}, {"member": "TiMeF", "ωB97M-V": 7.39, "PBE0-D3(BJ)": 7.43, "r²SCAN-D4": 7.41, "B2GP-PLYP-D3(BJ)": 7.44, "CCSD(T)": 7.45}, {"member": "TiMeF2", "ωB97M-V": 8.87, "PBE0-D3(BJ)": 8.78, "r²SCAN-D4": 8.49, "B2GP-PLYP-D3(BJ)": 8.78, "CCSD(T)": 8.8}, {"member": "TiMeF3", "ωB97M-V": 11.28, "PBE0-D3(BJ)": 11.14, "r²SCAN-D4": 10.91, "B2GP-PLYP-D3(BJ)": 11.15, "CCSD(T)": 11.25}], "agreement": {"margin": 0.05, "all methods": {"on_each_member's_sign": {"agree": 4, "disagree": 0}, "on_each_pair's_order": {"agree": 6, "disagree": 0}}, "PBE0-D3(BJ) against ωB97M-V": {"on_each_member's_sign": {"agree": 4, "disagree": 0}, "on_each_pair's_order": {"agree": 6, "disagree": 0}, "mean_difference": 0.0, "mean_absolute_difference_as_percent_of_the_mean_size": 1.4, "mean_absolute_difference_in_changes_between_members_as_percent_of_their_mean_size": 6.8}, "r²SCAN-D4 against ωB97M-V": {"on_each_member's_sign": {"agree": 4, "disagree": 0}, "on_each_pair's_order": {"agree": 6, "disagree": 0}, "mean_difference": -0.0975, "mean_absolute_difference_as_percent_of_the_mean_size": 3.3, "mean_absolute_difference_in_changes_between_members_as_percent_of_their_mean_size": 15.5}, "B2GP-PLYP-D3(BJ) against ωB97M-V": {"on_each_member's_sign": {"agree": 4, "disagree": 0}, "on_each_pair's_order": {"agree": 6, "disagree": 0}, "mean_difference": -0.0325, "mean_absolute_difference_as_percent_of_the_mean_size": 0.9, "mean_absolute_difference_in_changes_between_members_as_percent_of_their_mean_size": 4.1}, "CCSD(T) against ωB97M-V": {"on_each_member's_sign": {"agree": 4, "disagree": 0}, "on_each_pair's_order": {"agree": 6, "disagree": 0}, "mean_difference": 0.0175, "mean_absolute_difference_as_percent_of_the_mean_size": 0.8, "mean_absolute_difference_in_changes_between_members_as_percent_of_their_mean_size": 3.8}}}, {"quantity": "the adiabatic ionisation energy, in eV", "methods_and_checks": ["Single points in PySCF, in a triple-zeta basis with diffuse functions (quadruple zeta for CCSD(T)), on ωB97X-D3(BJ) structures, with a shared spin–orbit shift and, unless the value is vertical, zero-point energy. A member may never have been made. Each ion has the lowest form that any start reached. Other isomers weren't searched for, and may lie lower. The check that follows covers only the members that are marked as within it. On 23 measured adiabatic ionisation energies of transition metals' compounds (small oxides, carbonyls, Cp compounds and three monofluorides), ωB97M-V is off by a mean of 0.22 eV (2.9%), which passes the limit of 5% that was set beforehand, as do its trends."], "members": [{"member": "TiMe", "ωB97M-V": 6.26, "PBE0-D3(BJ)": 6.44, "r²SCAN-D4": 6.59, "B2GP-PLYP-D3(BJ)": 6.31, "CCSD(T)": 6.38}, {"member": "TiMeF", "ωB97M-V": 7.19, "PBE0-D3(BJ)": 7.21, "r²SCAN-D4": 7.21, "B2GP-PLYP-D3(BJ)": 7.24, "CCSD(T)": 7.25}, {"member": "TiMeF2", "ωB97M-V": 8.43, "PBE0-D3(BJ)": 8.33, "r²SCAN-D4": 8.06, "B2GP-PLYP-D3(BJ)": 8.36, "CCSD(T)": 8.36}, {"member": "TiMeF3", "ωB97M-V": 10.31, "PBE0-D3(BJ)": 10.19, "r²SCAN-D4": 10.02, "B2GP-PLYP-D3(BJ)": 10.22, "CCSD(T)": 10.33}], "agreement": {"margin": 0.05, "all methods": {"on_each_member's_sign": {"agree": 4, "disagree": 0}, "on_each_pair's_order": {"agree": 6, "disagree": 0}}, "PBE0-D3(BJ) against ωB97M-V": {"on_each_member's_sign": {"agree": 4, "disagree": 0}, "on_each_pair's_order": {"agree": 6, "disagree": 0}, "mean_difference": -0.005, "mean_absolute_difference_as_percent_of_the_mean_size": 1.3, "mean_absolute_difference_in_changes_between_members_as_percent_of_their_mean_size": 7.6}, "r²SCAN-D4 against ωB97M-V": {"on_each_member's_sign": {"agree": 4, "disagree": 0}, "on_each_pair's_order": {"agree": 6, "disagree": 0}, "mean_difference": -0.0775, "mean_absolute_difference_as_percent_of_the_mean_size": 3.1, "mean_absolute_difference_in_changes_between_members_as_percent_of_their_mean_size": 18.0}, "B2GP-PLYP-D3(BJ) against ωB97M-V": {"on_each_member's_sign": {"agree": 4, "disagree": 0}, "on_each_pair's_order": {"agree": 6, "disagree": 0}, "mean_difference": -0.015, "mean_absolute_difference_as_percent_of_the_mean_size": 0.8, "mean_absolute_difference_in_changes_between_members_as_percent_of_their_mean_size": 4.0}, "CCSD(T) against ωB97M-V": {"on_each_member's_sign": {"agree": 4, "disagree": 0}, "on_each_pair's_order": {"agree": 6, "disagree": 0}, "mean_difference": 0.0325, "mean_absolute_difference_as_percent_of_the_mean_size": 0.8, "mean_absolute_difference_in_changes_between_members_as_percent_of_their_mean_size": 4.6}}}, {"quantity": "the adiabatic electron affinity, in eV", "methods_and_checks": ["Single points in PySCF, in a triple-zeta basis with diffuse functions (quadruple zeta for CCSD(T)), on ωB97X-D3(BJ) structures, with a shared spin–orbit shift and, unless the value is vertical, zero-point energy. A member may never have been made. Each ion has the lowest form that any start reached. Other isomers weren't searched for, and may lie lower. The check that follows covers only the members that are marked as within it. On 36 measured adiabatic electron affinities of transition metals' compounds (mostly oxides and carbonyls, with only two halides), ωB97M-V is off by a mean of 0.20 eV (9.8%), which passes the limit of 12% that was set beforehand, as do its trends."], "members": [{"member": "TiMe", "ωB97M-V": 0.74, "PBE0-D3(BJ)": 0.59, "r²SCAN-D4": 0.54, "B2GP-PLYP-D3(BJ)": 0.7, "CCSD(T)": 0.9}, {"member": "TiMeF", "note": "In the reference determinant of CCSD(T), TiMeF⁻ is a mixture of spins (⟨S²⟩ is 1.22, against 0.75 for a pure doublet), which makes CCSD(T) and B2GP-PLYP-D3(BJ) less sure.", "ωB97M-V": 0.73, "PBE0-D3(BJ)": 0.63, "r²SCAN-D4": 0.62, "B2GP-PLYP-D3(BJ)": 0.58, "CCSD(T)": 0.82}, {"member": "TiMeF2", "note": "The singlet of TiMeF2⁻ lies too close to its triplet to be sure of its spin.", "ωB97M-V": 0.85, "PBE0-D3(BJ)": 0.85, "r²SCAN-D4": 0.73, "B2GP-PLYP-D3(BJ)": 0.8, "CCSD(T)": 0.8}, {"member": "TiMeF3", "ωB97M-V": 1.38, "PBE0-D3(BJ)": 1.21, "r²SCAN-D4": 0.86, "B2GP-PLYP-D3(BJ)": 1.25, "CCSD(T)": 1.28}], "agreement": {"margin": 0.05, "all methods": {"on_each_member's_sign": {"agree": 4, "disagree": 0}, "on_each_pair's_order": {"agree": 3, "disagree": 2, "too_close_to_tell": 1}}, "PBE0-D3(BJ) against ωB97M-V": {"on_each_member's_sign": {"agree": 4, "disagree": 0}, "on_each_pair's_order": {"agree": 5, "disagree": 0, "too_close_to_tell": 1}, "mean_difference": -0.105, "mean_absolute_difference_as_percent_of_the_mean_size": 11.4, "mean_absolute_difference_in_changes_between_members_as_percent_of_their_mean_size": 27.2}, "r²SCAN-D4 against ωB97M-V": {"on_each_member's_sign": {"agree": 4, "disagree": 0}, "on_each_pair's_order": {"agree": 5, "disagree": 0, "too_close_to_tell": 1}, "mean_difference": -0.237, "mean_absolute_difference_as_percent_of_the_mean_size": 25.7, "mean_absolute_difference_in_changes_between_members_as_percent_of_their_mean_size": 63.6}, "B2GP-PLYP-D3(BJ) against ωB97M-V": {"on_each_member's_sign": {"agree": 4, "disagree": 0}, "on_each_pair's_order": {"agree": 5, "disagree": 0, "too_close_to_tell": 1}, "mean_difference": -0.0925, "mean_absolute_difference_as_percent_of_the_mean_size": 10.0, "mean_absolute_difference_in_changes_between_members_as_percent_of_their_mean_size": 19.9}, "CCSD(T) against ωB97M-V": {"on_each_member's_sign": {"agree": 4, "disagree": 0}, "on_each_pair's_order": {"agree": 3, "disagree": 1, "too_close_to_tell": 2}, "mean_difference": 0.025, "mean_absolute_difference_as_percent_of_the_mean_size": 10.8, "mean_absolute_difference_in_changes_between_members_as_percent_of_their_mean_size": 44.7}}}, {"quantity": "the peak of the total cross section for ionisation by electrons, in Å²", "methods_and_checks": ["The binary-encounter-Bethe (BEB) model, on PySCF's Hartree–Fock orbitals with its threshold moved to DFT's ionisation energy, or on G₀W₀'s levels from ωB97X-D3(BJ). Both have core potentials beyond Ne. On 1 measured peak cross section of a transition metal's compound, BEB on Hartree–Fock's levels is off by 0.30 Å² (2.0%), but that is too few to judge."], "members": [{"member": "TiMe", "BEB on Hartree–Fock's levels": 8.1, "BEB on G₀W₀'s levels": 9.19}, {"member": "TiMeF", "BEB on Hartree–Fock's levels": 7.77, "BEB on G₀W₀'s levels": 8.93}, {"member": "TiMeF2", "BEB on Hartree–Fock's levels": 7.97, "BEB on G₀W₀'s levels": 9.13}, {"member": "TiMeF3", "BEB on Hartree–Fock's levels": 8.2, "BEB on G₀W₀'s levels": 9.69}], "agreement": {"BEB on G₀W₀'s levels against BEB on Hartree–Fock's levels": {"on_each_member's_sign": {"agree": 4, "disagree": 0}, "on_each_pair's_order": {"agree": 6, "disagree": 0}, "mean_difference": 1.23, "mean_absolute_difference_as_percent_of_the_mean_size": 15.3, "mean_absolute_difference_in_changes_between_members_as_percent_of_their_mean_size": 84.5}}}, {"quantity": "the mean static electronic polarisability, in Å³", "methods_and_checks": ["ωB97M-V without its VV10 term, in PySCF, with all electrons in x2c-TZVPPall and diffuse functions. The polarisability is the electronic part alone, from the dipole in small static fields. The check that follows covers only the members that are marked as within it. On 16 measured polarisabilities (of hydrides, halides, three metallocenes and OsO4), ωB97M-V is off by a mean of 0.31 Å³ (3.6%), which passes the limit of 6% that was set beforehand, as do its trends."], "members": [{"member": "TiMe", "ωB97M-V": 17.0}, {"member": "TiMeF", "ωB97M-V": 10.2}, {"member": "TiMeF2", "ωB97M-V": 7.22}, {"member": "TiMeF3", "ωB97M-V": 7.15}]}]}